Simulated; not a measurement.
{"formula": "YInO3", "space_group": "P6_3cm", "property": "point defect", "of": {"defect": "interstitial In"}, "method": {"name": "DD-RSH-CAM supercell at one k-point, with the atoms relaxed from where r²SCAN left them after a search in PBEsol, and corrected for its size, with r²SCAN's changes of energy in a larger supercell of 210 atoms", "program": "VASP 6.6.1, with our DFT code for the band gap and the permittivities, and pydefect 0.10.1 for the correction", "known_error": "This sort of defect wasn't checked systematically, but donors' levels deeper than 0.1 eV were 0.4 eV from measured ones on average, and anion vacancies' 0.2 eV; those tests had no larger supercell and no relaxation in the hybrid."}, "notes": ["Charges from +3 to +1 were calculated, in a supercell of 90 atoms whose images lie 10.9 Å apart. There, at one mean-value k-point, away from Γ, VASP relaxed 17 defect structures with PBEsol, and then, with r²SCAN, the best at each charge that the defect held. A relaxation stops, often at its first step in the second functional, once it is predicted to gain under 4 meV more in the first or 8 meV in the second, and that gain is counted. One that runs out of steps may have up to 50 meV left. The size correction (after Kumagai and Oba) uses a static permittivity of 12.5 to 12.7 by axis.", "Only its likeliest places were calculated, so a lower one may have been missed. Only the nearest neighbours are listed, so longer bonds may be left out.", "In our tests on nine oxides of Zn, Cd or main-group metals, DD-RSH-CAM's gap was always wider than the measured one, by 0.7 eV on average. So this gap may be too wide, and levels may lie nearer one edge or both than is given.", "The remaining notes are on the crystal's structure and ground state.", "The gap in r²SCAN is typically 20 to 30% too narrow, by our tests."], "caution": "Some of these results are doubtful; see the notes after them.", "structure": {"cell": {"a": 6.288, "c": 12.27}, "sites": [["Y", "2a", 0, 0, 0], ["Y", "4b", "1/3", "2/3", 0.0356], ["In", "6c", 0.3334, 0, 0.2702], ["O", "2a", 0, 0, 0.3022], ["O", "4b", "1/3", "2/3", 0.2422], ["O", "6c", 0.3059, 0, 0.0991], ["O", "6c", 0.3622, 0, 0.4397]], "relaxed_in": "r²SCAN", "starting_structure": "a measured one from the Crystallography Open Database"}, "values": {"host_band_gap_eV": 4.77, "stable_charges": null, "transition_levels": [{"charges": "+3/+1", "above_valence_band_eV": null, "below_conduction_band_eV": null}, {"charges": "+1/0", "above_valence_band_eV": null, "below_conduction_band_eV": null}]}, "ground_state": {"method": "r²SCAN", "program": "our DFT code", "energy_above_hull_meV_per_atom": 4, "magnetic_order": "none"}, "notes_on_the_results": {"notes": ["VASP then relaxed the perfect cell and three of the defect's structures in DD-RSH-CAM, on the same lattice. The perfect cell's atoms moved by up to 0.02 Å, which gained 0.05 eV, and the defect's structures were given the same moves beforehand. The valence-band top is the perfect cell's highest level, moved by r²SCAN's step from its k-point to the true top. The gap of 4.77 eV is DD-RSH-CAM's by our DFT code on r²SCAN's structure, plus the 0.04 eV by which relaxing widened it at the cell's k-point. DD-RSH-CAM's share of exact exchange falls from 100% at short range to 25% at long range, which is the inverse of the crystal's electronic permittivity, and is half way between at 0.3 Å.", "The study in r²SCAN has these doubts. No charge more negative than +1 was calculated. The defect may rearrange again to take more carriers, so which of those are stable isn't known. The hybrid started only from its structures, so a level beside a charge of 0 isn't settled here either.", "With r²SCAN, VASP also relaxed the states that are stable or nearly so in a larger supercell, of 210 atoms whose images lie 13.8 Å apart, and corrected them likewise. That changed their energies by −0.24 eV at +3 and −0.14 eV at +1. DD-RSH-CAM wasn't run in that cell, and its energies at those charges are given the same changes.", "As the Fermi level rises through the gap, the defect's charge seems to go from +3 to +1, then 0. (+3/+1) isn't settled: at a charge of +2, the search for a trapped electron found only one that has at most a quarter of its orbital on any one atom, and whose depth this method can't give. Such a carrier can still be a small polaron that one atom shares with its neighbours. By r²SCAN or r²SCAN+rVV10, with the self-interaction taken out, most that we examined had over two thirds of their orbital on seven atoms. Whatever that state's energy, the charges +3 and +1 cross 3.88 eV above the valence-band top and 0.89 eV below the conduction-band bottom. The charge of +1 may not be stable at all, since the state at a charge of +2 may lie lower. (+1/0) is shallow: no supercell had that charge, and a hydrogen-like model with a calculated band mass of 0.4 free-electron masses binds it by roughly 0.034 eV. No negative state was found to be stable in the gap.", "Counting from the valence-band top, the study from r²SCAN's energies, in HSE06's gap of 3.6 eV, has (+3/+1) unsettled at 2.91 eV; (+1/0) shallow, about 0.034 eV from the conduction-band bottom by a hydrogen-like model. Not all of that study's levels are settled.", "At a charge of +3, it has 6 O at 2.06 to 2.35 Å. At a charge of +1, it has 4 O at 2.06 to 2.37 Å.", "The defect's own relaxation in DD-RSH-CAM gained 0.07 eV at +3 and 0.05 eV at +1.", "No run was made at a charge of 0, so a deeper state there isn't ruled out. No run was made at a negative charge, since the search stops where PBEsol shows no level of the defect's own for more electrons, so such a state isn't ruled out.", "These further numbers aren't settled. A state at a charge of +2 isn't counted, since a carrier is held only weakly or loosely, and a distortion that wasn't calculated might trap it. If it is counted, then by DD-RSH-CAM's own states, at +3, +2 and +1, the metastable (+3/+2) lies 0.48 eV below the conduction-band bottom, and the uncounted state at a charge of +2 misses being stable by 0.41 eV.", "The remaining notes are on the crystal's structure and ground state.", "Learned potentials relaxed some other structures of this formula and put them higher, and DFT didn't calculate them, so one may still be lower."]}, "run_times": {"this_property": ["Our DFT code, r²SCAN DFPT permittivity and Born charges with their ground state (30 atoms, 75 k-points, further k-points of its own for the field's response): 63 s on 4 vCPUs (AMD EPYC 9R45).", "Our DFT code, RPA@r²SCAN dielectric matrix at one q-point with its ground state (30 atoms, 4 k-points, 1,753 empty bands, 150 eV screening cutoff): 55 s on 16 vCPUs (AMD EPYC).", "Our DFT code, DD-RSH-CAM single point (30 atoms, 32 k-points): 67 s on 16 vCPUs (AMD EPYC).", "Our DFT code, DD-RSH-CAM's screened stand-in single point with band energies (30 atoms, 32 k-points, bands at 3 k-points): 1.9 min on 16 vCPUs (AMD EPYC).", "Our DFT code, r²SCAN single point (30 atoms, 32 k-points): 22 s on 4 vCPUs (Intel Xeon 6975P-C).", "Our DFT code, HSE06 single point with band energies (30 atoms, 32 k-points, bands at 3 k-points): 97 s on 16 vCPUs (AMD EPYC).", "Our DFT code, r²SCAN single point with band energies (30 atoms, 75 k-points, bands at 4 k-points): 42 s on 4 vCPUs (Intel Xeon Platinum 8488C).", "Our DFT code, r²SCAN DFPT Γ-point phonons, permittivity and Born charges with their ground state (30 atoms, 75 k-points, further k-points of its own for the field's response): 14 min on 4 vCPUs (Intel Xeon Platinum 8375C).", "pydefect, finite-size charge corrections, 30 runs: 1 to 8 s each on 4 vCPUs, summing to 83 s.", "Its runs, timed or not, include those on the perfect crystal, and the semilocal search for the defect's structures."]}}